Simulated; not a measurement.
{"material": "amorphous SiO₂/largely crystalline HfO₂ with an oxide layer of 50% Mg and 50% Sm", "family": "dipole layers between amorphous silica and largely crystalline hafnia", "design": {"dopant": "Mg", "codopant": "Sm", "share": 50}, "added_cations_1e14_per_cm2": {"Mg": 3.63, "Sm": 3.63}, "method": "Learned potentials made this structure. NEP89 quenched the two films, and PET-MAD relaxed them, and then, with every mass set to 25 u, melted the middle of the stack at 5000 K, held it at 3200 K for 4.5 ps, cooled it to 1400 K in 9 ps and then to 100 K, and relaxed it. r²SCAN in our DFT code at 500 eV (PAW, Γ point, dipole correction) then relaxed it for up to 12 steps, towards 0.12 eV/Å. Atoms tagged 0 stayed where the potentials put them, and those tagged 2 moved as one body. The undoped stacks' and crystalline oxides' values were calculated beforehand in our DFT code, with the same PAW files. A threshold shift is the vacuum step of a blank, which is the same stack with a layer of HfO₂, less this stack's. The learned potential is poor for open 4f shells, so it melted Y in place of Sm, and only the DFT relaxation tells the two apart. There Sm is trivalent, with its 4f electrons held in the core, so their levels are left out of the gap.", "check_against_measurements": "This method missed its check: for six elements, differences between mean shifts were 0.32 V off, where 0.25 was allowed and predicting no change gives 0.44. That supports a large change's direction, and not its size. The other quantities are unchecked. No measured shift was compared for Sm.", "limits": "There is no silicon channel, gate metal or fixed charge, and the layer was put at the interface by hand. The potentials have no explicit long-range electrostatics. PET-MAD's energies favour large dipoles more than r²SCAN's do, so it probably exaggerates differences between layers. The slab's free faces can set its gap. The melt's height is fixed by an assumed volume for each oxide, which the added thickness mostly repeats.", "note": "This is one small glass. Its step scatters from glass to glass by 0.6 to 1.2 V, depending on the layer, so only the mean of many is a prediction. A state's shares are as our DFT code divides it among the atoms, and another division would give other shares.", "caution": "Some of these results are doubtful; see the notes after them.", "zero_of_the_shifts": "The blank only adds HfO₂ to HfO₂, which should shift nothing, yet its vacuum step lies 0.26 ± 0.05 V from that of the stack with no layer, for an unknown cause. So the zero of these shifts is unsure by about that much, and those from the blank were mostly more negative than the measured ones.", "threshold_shift_of_all_cells_V": {"mean": -0.436, "standard_error": 0.072, "cells": 128, "mean_from_the_stack_with_no_layer": -0.172}, "r2SCAN": {"vacuum_step_hafnia_less_silica_eV": -2.418, "slab_gap_eV": 3.593, "highest_filled_state_shares": {"O": 0.95, "Si": 0.03, "Hf": 0.01, "Sm": 0.01, "Mg": 0.0}, "lowest_empty_state_shares": {"O": 0.39, "Si": 0.0, "Hf": 0.6, "Sm": 0.0, "Mg": 0.0}, "threshold_shift_V": 0.956, "largest_force_left_eV_per_angstrom": 0.082, "dopants": {"Mg": {"effective_coordination_number": 4.04, "oxygen_bond_angstrom": 1.998, "share_of_its_oxygens_on_Si": 0.41, "share_of_its_oxygens_on_Hf": 0.71}, "Sm": {"effective_coordination_number": 5.22, "oxygen_bond_angstrom": 2.319, "share_of_its_oxygens_on_Si": 0.58, "share_of_its_oxygens_on_Hf": 0.58}}, "Si_O_Si_bridges": 40, "oxygens_on_one_Si": 18, "O_O_bonds": 0}, "structure_from_the_learned_potentials": {"cell_angstrom": [10.5, 10.5, 29.0], "elements": "O Si O O O O O O O O O O O Si Si Si O O Si Si O O O O Si Si O Si Si O Si O Si O O O O Si O Si Si O O O Si O O O O O Si O O O O O O O Si O Si O Si O O Si Si Si Si O O O Hf O O Hf Hf O O O O O O O O O O O O Hf O O O Hf O Hf O O O O O O Hf O Hf O O Hf Hf Hf O O Hf O O O Hf Hf O O O O Hf O Hf Hf O Hf O Hf O Hf O O Hf Hf O O O Hf O O O Hf Sm O O O O O O Sm Sm O Sm O Mg Mg Mg O Mg O", "tags": "011001110001000011001101111100011001001110000010100101100001111000110011111211222221112122211112112122211122112122221122112121221122211222111212111111111111111111", "positions_angstrom": [[9.02, 7.674, 6.36], [8.687, 6.525, 15.44], [3.524, 7.033, 10.824], [6.569, 7.898, 8.97], [5.704, 0.952, 8.011], [2.556, 8.656, 12.941], [7.755, 6.408, 16.83], [2.644, 1.868, 9.793], [7.184, 9.766, 6.422], [5.627, 4.313, 5.794], [6.888, 3.154, 7.678], [8.202, 9.032, 17.62], [9.786, 10.264, 6.319], [10.114, 6.482, 6.698], [3.222, 9.884, 6.64], [6.782, 3.162, 6.05], [5.146, 8.877, 18.126], [0.044, 8.853, 12.081], [4.653, 4.762, 7.059], [9.652, 3.538, 6.334], [5.902, 6.215, 10.826], [0.916, 6.848, 10.722], [3.261, 10.345, 8.192], [5.881, 2.67, 10.056], [4.835, 7.073, 11.757], [2.279, 6.31, 10.083], [1.927, 9.885, 10.498], [10.103, 7.378, 11.479], [9.175, 4.836, 8.956], [6.327, 1.685, 5.56], [5.993, 0.391, 6.487], [5.794, 0.836, 11.95], [1.583, 9.548, 12.09], [0.166, 2.249, 6.193], [3.303, 5.57, 6.635], [9.65, 6.084, 12.386], [5.41, 5.811, 8.025], [2.508, 6.942, 7.052], [5.469, 8.54, 12.177], [6.726, 2.13, 11.344], [7.881, 8.63, 9.687], [2.224, 7.022, 8.644], [3.272, 8.268, 6.559], [9.987, 6.098, 8.29], [8.67, 9.215, 6.85], [1.891, 0.118, 6.018], [8.84, 7.614, 10.493], [4.352, 3.371, 7.896], [8.23, 1.674, 11.104], [10.084, 5.055, 5.887], [0.534, 0.724, 6.722], [9.802, 4.558, 10.414], [1.067, 7.062, 6.34], [1.43, 0.535, 12.781], [6.69, 3.195, 12.58], [8.748, 9.251, 8.472], [8.274, 3.358, 5.478], [9.363, 3.619, 7.917], [5.638, 2.512, 8.484], [3.478, 3.243, 11.952], [6.497, 9.833, 12.188], [1.213, 0.991, 19.09], [0.061, 4.532, 11.944], [4.597, 10.316, 5.92], [0.81, 0.624, 8.351], [6.348, 6.304, 9.225], [2.389, 3.172, 10.746], [1.706, 10.079, 19.787], [2.168, 0.381, 9.241], [7.698, 5.417, 9.22], [7.378, 9.643, 10.835], [2.419, 4.668, 9.985], [3.246, 4.519, 13.483], [3.404, 8.421, 16.146], [1.486, 5.049, 12.61], [1.791, 0.727, 23.089], [1.308, 4.888, 16.054], [7.042, 0.879, 19.356], [3.54, 7.126, 23.521], [3.54, 9.933, 23.462], [7.039, 9.935, 23.469], [7.042, 1.876, 23.52], [3.541, 4.683, 23.467], [7.05, 8.846, 19.897], [6.991, 3.548, 19.877], [10.071, 5.66, 15.663], [8.78, 4.73, 21.513], [3.395, 0.49, 19.868], [8.789, 7.451, 21.705], [8.79, 0.729, 23.092], [5.289, 9.978, 21.508], [7.235, 10.157, 13.61], [7.064, 6.084, 19.46], [5.322, 10.384, 19.416], [0.133, 9.345, 19.851], [1.791, 5.978, 23.094], [1.563, 3.551, 17.759], [10.418, 6.024, 19.369], [8.779, 9.979, 21.507], [9.102, 0.996, 17.919], [7.038, 4.686, 23.475], [5.289, 4.73, 21.512], [5.292, 0.728, 23.093], [5.835, 3.809, 17.58], [5.309, 4.839, 19.304], [2.72, 5.817, 15.066], [3.54, 1.874, 23.519], [0.041, 3.314, 21.993], [1.86, 1.283, 14.744], [1.643, 5.026, 19.356], [1.788, 4.725, 21.511], [10.284, 0.902, 14.744], [3.542, 8.564, 21.99], [1.791, 2.199, 21.702], [5.291, 7.451, 21.708], [1.788, 9.974, 21.506], [3.397, 7.479, 17.922], [8.812, 4.866, 19.429], [0.038, 9.933, 23.459], [0.041, 7.126, 23.519], [2.587, 8.772, 19.271], [5.162, 6.371, 17.595], [0.041, 8.563, 21.989], [3.865, 0.736, 14.619], [7.04, 3.319, 21.996], [8.744, 10.059, 19.254], [7.042, 7.127, 23.522], [3.541, 3.315, 21.993], [0.029, 3.54, 19.93], [7.256, 2.282, 17.846], [0.042, 1.874, 23.518], [8.789, 5.98, 23.096], [5.293, 2.201, 21.707], [3.531, 6.022, 19.543], [6.834, 7.627, 18.183], [5.292, 5.979, 23.097], [8.791, 2.203, 21.705], [0.039, 4.684, 23.464], [1.904, 6.134, 17.566], [2.972, 1.9, 18.41], [3.613, 3.433, 19.694], [1.79, 7.448, 21.704], [4.81, 3.765, 14.634], [7.04, 8.568, 21.993], [5.703, 1.786, 14.175], [0.882, 2.984, 11.375], [7.62, 5.652, 14.501], [9.591, 3.649, 12.95], [1.916, 3.279, 14.77], [8.804, 3.605, 17.858], [7.063, 1.488, 15.99], [9.916, 1.575, 12.427], [8.604, 10.177, 15.518], [2.308, 0.966, 16.687], [5.908, 5.166, 15.848], [4.441, 6.309, 13.157], [7.98, 4.754, 12.829], [3.158, 7.615, 14.364], [10.425, 2.365, 18.325], [4.786, 1.11, 17.825], [3.969, 10.309, 16.366], [8.908, 8.06, 15.075]]}, "structure_after_r2SCAN": {"cell_angstrom": [10.5, 10.5, 29.0], "elements": "O Si O O O O O O O O O O O Si Si Si O O Si Si O O O O Si Si O Si Si O Si O Si O O O O Si O Si Si O O O Si O O O O O Si O O O O O O O Si O Si O Si O O Si Si Si Si O O O Hf O O Hf Hf O O O O O O O O O O O O Hf O O O Hf O Hf O O O O O O Hf O Hf O O Hf Hf Hf O O Hf O O O Hf Hf O O O O Hf O Hf Hf O Hf O Hf O Hf O O Hf Hf O O O Hf O O O Hf Sm O O O O O O Sm Sm O Sm O Mg Mg Mg O Mg O", "tags": "011001110001000011001101111100011001001110000010100101100001111000110011111211222221112122211112112122211122112122221122112121221122211222111212111111111111111111", "positions_angstrom": [[9.02, 7.674, 6.36], [8.338, 6.506, 15.357], [3.455, 6.854, 10.858], [6.569, 7.898, 8.97], [5.704, 0.952, 8.011], [2.477, 8.583, 12.792], [7.328, 6.426, 16.714], [2.608, 1.854, 9.79], [7.184, 9.766, 6.422], [5.627, 4.313, 5.794], [6.888, 3.154, 7.678], [7.68, 9.022, 17.477], [9.786, 10.264, 6.319], [10.114, 6.482, 6.698], [3.222, 9.884, 6.64], [6.782, 3.162, 6.05], [4.61, 9.026, 17.824], [-0.052, 8.812, 12.028], [4.653, 4.762, 7.059], [9.652, 3.538, 6.334], [5.878, 6.183, 10.827], [0.85, 6.81, 10.704], [3.261, 10.345, 8.192], [5.73, 2.754, 10.047], [4.772, 6.99, 11.756], [2.197, 6.257, 10.049], [1.874, 9.847, 10.445], [10.025, 7.328, 11.444], [9.175, 4.836, 8.956], [6.327, 1.685, 5.56], [5.993, 0.391, 6.487], [5.653, 0.761, 11.736], [1.482, 9.499, 12.004], [0.166, 2.249, 6.193], [3.303, 5.57, 6.635], [9.529, 6.056, 12.35], [5.41, 5.811, 8.025], [2.508, 6.942, 7.052], [5.357, 8.49, 12.09], [6.597, 2.097, 11.242], [7.878, 8.613, 9.662], [2.224, 7.022, 8.644], [3.272, 8.268, 6.559], [9.987, 6.098, 8.29], [8.67, 9.215, 6.85], [1.891, 0.118, 6.018], [8.802, 7.556, 10.43], [4.352, 3.371, 7.896], [8.067, 1.668, 10.854], [10.084, 5.055, 5.887], [0.534, 0.724, 6.722], [9.774, 4.524, 10.4], [1.067, 7.062, 6.34], [1.293, 0.467, 12.706], [6.608, 3.093, 12.526], [8.748, 9.251, 8.472], [8.274, 3.358, 5.478], [9.363, 3.619, 7.917], [5.638, 2.512, 8.484], [3.386, 3.229, 11.892], [6.366, 9.786, 12.069], [0.65, 1.031, 18.874], [-0.07, 4.511, 11.937], [4.597, 10.316, 5.92], [0.81, 0.624, 8.351], [6.348, 6.304, 9.225], [2.281, 3.151, 10.701], [1.133, 10.114, 19.562], [2.168, 0.381, 9.241], [7.698, 5.417, 9.22], [7.391, 9.592, 10.842], [2.279, 4.62, 9.923], [3.059, 4.462, 13.408], [2.82, 8.42, 15.993], [1.322, 5.068, 12.624], [1.174, 0.756, 22.862], [0.964, 4.852, 15.839], [6.528, 0.918, 19.216], [2.923, 7.154, 23.294], [2.923, 9.962, 23.235], [6.422, 9.963, 23.242], [6.425, 1.905, 23.293], [2.924, 4.712, 23.24], [6.418, 8.884, 19.687], [6.372, 3.581, 19.667], [9.685, 5.576, 15.545], [8.164, 4.759, 21.286], [2.823, 0.484, 19.636], [8.172, 7.48, 21.479], [8.173, 0.758, 22.865], [4.672, 10.007, 21.281], [7.012, 10.156, 13.515], [6.489, 6.131, 19.294], [4.798, 10.434, 19.228], [-0.438, 9.373, 19.627], [1.174, 6.006, 22.867], [1.024, 3.559, 17.522], [9.829, 6.045, 19.147], [8.163, 10.007, 21.281], [8.588, 0.982, 17.724], [6.422, 4.714, 23.248], [4.673, 4.758, 21.286], [4.675, 0.757, 22.866], [5.259, 3.914, 17.377], [4.728, 4.899, 19.088], [2.593, 5.733, 15.063], [2.923, 1.902, 23.292], [-0.576, 3.343, 21.767], [1.588, 1.248, 14.63], [1.052, 5.045, 19.138], [1.171, 4.754, 21.284], [10.043, 0.92, 14.628], [2.926, 8.592, 21.764], [1.174, 2.228, 21.475], [4.674, 7.479, 21.481], [1.171, 10.003, 21.279], [2.813, 7.498, 17.742], [8.218, 4.899, 19.186], [-0.579, 9.962, 23.232], [-0.576, 7.154, 23.292], [2.014, 8.777, 19.098], [4.623, 6.476, 17.46], [-0.576, 8.591, 21.763], [3.528, 0.596, 14.543], [6.424, 3.348, 21.77], [8.183, 10.099, 19.061], [6.425, 7.156, 23.295], [2.924, 3.343, 21.766], [-0.569, 3.566, 19.694], [6.594, 2.317, 17.686], [-0.575, 1.903, 23.292], [8.172, 6.009, 22.87], [4.676, 2.23, 21.481], [2.939, 6.056, 19.355], [6.285, 7.66, 18.004], [4.675, 6.008, 22.87], [8.174, 2.231, 21.478], [-0.578, 4.713, 23.238], [1.354, 6.146, 17.363], [2.438, 1.928, 18.235], [2.992, 3.484, 19.511], [1.174, 7.477, 21.477], [4.523, 3.641, 14.526], [6.423, 8.597, 21.767], [5.389, 1.656, 14.012], [0.804, 2.961, 11.391], [7.302, 5.702, 14.343], [9.443, 3.624, 12.908], [1.69, 3.245, 14.643], [8.183, 3.602, 17.659], [6.592, 1.409, 15.906], [9.708, 1.498, 12.298], [8.314, 10.2, 15.479], [1.927, 0.891, 16.571], [5.388, 5.352, 15.556], [4.376, 6.252, 13.194], [7.818, 4.709, 12.771], [2.813, 7.542, 14.274], [9.842, 2.406, 18.087], [4.359, 1.29, 17.75], [3.59, 10.229, 16.299], [8.659, 8.026, 15.023]]}, "notes_on_the_results": {"known_limit": "Where our DFT code holds a lanthanide's 4f shell in the core, it uses pslibrary's PAW files with an added f projector. That projector was set by agreement with VASP, so a repeat in VASP isn't wholly independent. "}, "run_times": ["melt and quench of 2 cells with the learned potential PET-MAD, 64 runs (162 atoms): 2,073 to 5,385 s each on 4 vCPUs (AMD EPYC, Intel Xeon).", "r²SCAN relaxation in our DFT code, 128 runs (162 atoms): 126 to 837 s each on 16 vCPUs (AMD EPYC, Intel Xeon).", "HSE06 single point in our DFT code, 4 runs (162 atoms): 454 to 574 s each on 16 vCPUs (AMD EPYC)."]}